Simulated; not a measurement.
{"material": "rutile TiO₂ with 1 Al for Ti and 1 V for Ti in 16 formula units, in the lowest arrangement found, stress-free", "wanted": "its energy against competing phases", "series": ["rutile TiO₂ with 1 Al for Ti in 16 formula units, made neutral, in the lowest arrangement found, stress-free: what makes it neutral changes", "rutile TiO₂ with 1 Al for Ti and 1 M for Ti in 16 formula units, in the lowest arrangement found, stress-free: M changes", "rutile TiO₂ with n times 1 Al for Ti and 1 V for Ti, in the lowest arrangement found, stress-free: the share changes", "rutile TiO₂ with 1 M for Ti and 1 V for Ti in 16 formula units, in the lowest arrangement found, stress-free: M changes"], "method": "Plane-wave PAW DFT in VASP 6.6.1 (a patched build, r10), at 0 K and without spin, in a neutral periodic cell, Ti₁₄AlVO₃₂. It has a cutoff of 600 eV, mostly the GW potentials, a correction for Pulay stress, and 8 k-points, moved a quarter of a step off Γ. The learned potential PET-MAD relaxed all 6 distinct arrangements of the added and missing atoms. It then searched for distortions from 190 shaken starts, and PBEsol relaxed its lowest 6 minima and went on from the lowest. The arrangements had two searches, of which the second and longer favoured symmetric ones, and replaced the first only if PBEsol put it 3 meV per formula unit lower. Each functional relaxed the atoms and the lattice itself, and went on downhill wherever a vibration at Γ was unstable, alone or with a strain, whose stiffness was taken from the learned potential. So only distortions with this cell's period were tried. Each other phase has its own search and relaxations, in a cell and on a k-mesh of its own. The α-PbO₂-type and brookite cells had no test of their vibrations in DFT. HSE06's energies are for the r²SCAN+rVV10 structures, as PBEsol's on a fine k-mesh plus the hybrid's change from it on a coarse one.", "definitions": "A formula unit is that of the undoped host, TiO₂, with its share of any added or missing atoms. Energies have no zero-point or thermal part, and no surfaces. A cell's framework is the bonds of the cations on Ti's sites, up to 1.3 times each one's mean length. The cell counts as its phase while it keeps most of the ideal framework's bonds, gains few others, and keeps roughly its shape, so it may be tilted, distorted, or rebuilt around a dopant. Coordinations are Hoppe's effective ones.", "known_errors": ["Against measurements, where the first method is judged by marks that were set beforehand.", "The enthalpy from undoped rutile to anatase, brookite and α-PbO₂-type TiO₂, in r²SCAN+rVV10, PBEsol, the LDA and HSE06: 3 changes are off by 169%, 287%, 240% and 305% of their mean size (mark 50%); the sign is right in 0, 0, 0 and 0 of 3 (mark 100%). That misses.", "Every method here puts undoped anatase, brookite and α-PbO₂-type TiO₂ below rutile, though all three are measured to lie above it.", "In four cases, finer k-meshes moved these energies by up to 1.5 meV per formula unit (6% of that difference), and HSE06's by up to 4 meV (1% of that one).", "A doped cell is one arrangement, and not an average over them. So the arrangement, and the cell's shape, can decide the sign of a change, and of a trend with the share.", "The learned potential slightly favours polar forms. Of the first 135 cells that were searched again from another seed, two ended lower, by 1 and 4 meV per formula unit. "], "the anatase phase's energy over the rutile one's, in meV per formula unit": {"r²SCAN+rVV10": 18.0, "PBEsol": -37.5, "LDA": -11.7, "HSE06": -64.6, "methods_agree_on_the_sign": "no"}, "the α-PbO₂-type phase's energy over the rutile one's, in meV per formula unit": {"r²SCAN+rVV10": -28.1, "PBEsol": -21.9, "LDA": -30.2, "HSE06": -7.8, "methods_agree_on_the_sign": "yes"}, "the brookite phase's energy over the rutile one's, in meV per formula unit": {"r²SCAN+rVV10": -12.9, "PBEsol": -35.2, "LDA": -26.9, "HSE06": -35.0, "methods_agree_on_the_sign": "yes"}, "changes": {"from": "rutile TiO₂, stress-free", "the anatase phase's energy over the rutile one's, in meV per formula unit": {"r²SCAN+rVV10": 22.3, "PBEsol": 25.3, "LDA": 22.9, "HSE06": 26.7, "methods_agree_on_the_sign": "yes"}, "the α-PbO₂-type phase's energy over the rutile one's, in meV per formula unit": {"r²SCAN+rVV10": -1.5, "PBEsol": 0.5, "LDA": -1.7, "HSE06": -1.6, "methods_agree_on_the_sign": "too close to tell"}, "the brookite phase's energy over the rutile one's, in meV per formula unit": {"r²SCAN+rVV10": 2.8, "PBEsol": 6.1, "LDA": 4.5, "HSE06": 5.8, "methods_agree_on_the_sign": "yes"}}, "each_phase_in_r²SCAN+rVV10": {"rutile": {"space_group": "Cm", "a_b_c_A": [4.575, 4.575, 2.939], "volume_per_formula_unit_A3": 30.76, "mean_bond_A_and_coordination": {"Ti": [1.945, 5.8], "V": [1.82, 4.8], "Al": [1.909, 6.0]}, "framework's_bonds": {"ideal": 96, "lost": 0, "new": 0}, "largest_shift_from_an_ideal_site_A": 0.19, "HSE06_gap_eV": 3.03}, "anatase": {"space_group": "Pm", "a_b_c_A": [3.765, 3.76, 9.477], "volume_per_formula_unit_A3": 33.54, "mean_bond_A_and_coordination": {"Ti": [1.941, 5.9], "Al": [1.909, 5.9], "V": [1.853, 5.6]}, "framework's_bonds": {"ideal": 96, "lost": 0, "new": 0}, "largest_shift_from_an_ideal_site_A": 0.15, "HSE06_gap_eV": 3.36}, "α-PbO₂-type": {"space_group": "C2", "a_b_c_A": [4.515, 5.482, 4.868], "volume_per_formula_unit_A3": 30.12, "mean_bond_A_and_coordination": {"Ti": [1.936, 5.5], "Al": [1.911, 6.0], "V": [1.801, 4.5]}, "framework's_bonds": {"ideal": 96, "lost": 0, "new": 0}, "largest_shift_from_an_ideal_site_A": 0.16, "HSE06_gap_eV": 3.61}, "brookite": {"space_group": "P1", "a_b_c_A": [9.127, 5.425, 5.104], "volume_per_formula_unit_A3": 31.59, "mean_bond_A_and_coordination": {"Ti": [1.937, 5.7], "V": [1.817, 4.8], "Al": [1.901, 6.0]}, "framework's_bonds": {"ideal": 96, "lost": 0, "new": 0}, "largest_shift_from_an_ideal_site_A": 0.2, "HSE06_gap_eV": 3.49}}, "run_times": ["a search with the learned potential PET-MAD, 4 runs (48 atoms): 200 to 367 s each on 16 vCPUs (AMD EPYC).", "a search with the learned potential PET-MAD, 4 runs (48 atoms): 195 to 341 s each on 32 vCPUs (AMD EPYC, Intel Xeon).", "PBEsol relaxation in VASP, 30 runs (48 atoms): 68 to 1,315 s each on 32 vCPUs (AMD EPYC, Intel Xeon).", "PBEsol forces on displaced atoms in VASP, 32 runs (48 atoms): 1,040 to 3,419 s each on 32 vCPUs (AMD EPYC, Intel Xeon).", "r²SCAN+rVV10 relaxation in VASP, 6 runs (48 atoms): 479 to 1,885 s each on 32 vCPUs (AMD EPYC, Intel Xeon).", "PBEsol permittivity and Born charges by perturbation theory in VASP, 5 runs (48 atoms): 1,249 to 4,367 s each on 32 vCPUs (AMD EPYC, Intel Xeon).", "r²SCAN+rVV10 forces on displaced atoms in VASP, 18 runs (48 atoms): 886 to 4,676 s each on 32 vCPUs (AMD EPYC, Intel Xeon).", "r²SCAN+rVV10 relaxation under constant forces in VASP, 10 runs (48 atoms): 907 to 2,916 s each on 32 vCPUs (AMD EPYC, Intel Xeon).", "r²SCAN+rVV10 levels on a fine mesh in VASP (48 atoms): 1,812 s on 32 vCPUs (AMD EPYC).", "PBEsol relaxation under constant forces in VASP, 4 runs (48 atoms): 367 to 1,206 s each on 32 vCPUs (AMD EPYC, Intel Xeon).", "PBEsol levels on a fine mesh in VASP, 5 runs (48 atoms): 494 to 1,129 s each on 32 vCPUs (AMD EPYC, Intel Xeon).", "LDA relaxation in VASP, 6 runs (48 atoms): 145 to 928 s each on 32 vCPUs (AMD EPYC, Intel Xeon).", "LDA forces on displaced atoms in VASP, 13 runs (48 atoms): 163 to 2,249 s each on 32 vCPUs (AMD EPYC, Intel Xeon).", "LDA permittivity and Born charges by perturbation theory in VASP, 2 runs (48 atoms): 2,712 to 2,972 s each on 32 vCPUs (AMD EPYC, Intel Xeon).", "LDA relaxation under constant forces in VASP, 7 runs (48 atoms): 223 to 1,283 s each on 32 vCPUs (AMD EPYC, Intel Xeon).", "LDA levels on a fine mesh in VASP (48 atoms): 872 s on 32 vCPUs (Intel Xeon).", "HSE06 single point in VASP, 4 runs (48 atoms): 1,400 to 1,911 s each on 32 vCPUs (AMD EPYC, Intel Xeon).", "dielectric-dependent hybrid single point in VASP (48 atoms): 1,126 s on 32 vCPUs (AMD EPYC)."]}